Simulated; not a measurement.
{"step": "AlH3(N(CH3)3)* → AlH2(N(CH3)3)* + H*", "covered_by": "CH3CH(CH3)O*, 5 in the cell, or 3.7 a nm²", "face": "γ-TiAl(110)", "about": "Part of a network of reactions for the thermal atomic layer deposition of TiAl on itself. The slab was cut from the crystal at rev-vdW-DF2's lattice (a = 2.808, c = 4.064 Å), and is 8.4 Å thick, with its lowest 57% of atoms held and Al outermost. Its indices are those of the usual four-atom cell, whose a is √2 times that one. In rev-vdW-DF2 it had the lowest surface energy, by only 1 to 3%, of 8 endings of 5 low-index faces that aren't polar, each in its smallest cell, at chemical potentials midway between those of the film's equilibria with its two neighbouring solids. In rev-vdW-DF2's tests of this slab with Cl, CO and an adatom, a finer k-mesh than the energies' moved an energy of adsorption by up to 0.02 eV (1.3%), a wider cell (where the site was the same) by 0.02 eV (1.4%), and more held layers by 0.09 eV (6.0%), where the percentages are of those energies' mean size. The film is taken to be this form of the crystal, though it may grow in another, or be amorphous. The clean slab has no moment in rev-vdW-DF2, but r²SCAN+rVV10 has a magnetic state that is 5 meV an atom lower, which isn't used.", "method": "Plane-wave PAW DFT in our DFT code. rev-vdW-DF2 made the structures and vibrations, from starts that learned potentials proposed, and r²SCAN+rVV10, optB88-vdW and RPBE are single points on those structures. optB88-vdW is close kin to rev-vdW-DF2, so their agreement shows little. RPBE has no dispersion, so it binds large fragments too weakly, to the slab and to each other. A star marks what is adsorbed. Energies are electronic, with no zero-point energy unless they say so. PET-MAD ran with D3 dispersion. The slab is Al48Ti36, with its lowest 48 atoms held, in a cell of 1.37 nm² by 27.5 Å, with a dipole correction. Its k-mesh is 2×2 shifted for structures and 3×3 for energies, which are extrapolated from a Gaussian smearing of 0.2 eV. Each energy had a search for lower electronic states. rev-vdW-DF2's also tested for a magnet, and the other methods have spin only where it found one. In a bond or a structure the slab's atoms are marked (s) and the layer's (l), and z is from the slab's highest atom under the layer alone. Atoms count as bonded within 1.22 times the sum of their covalent radii plus 0.1 Å, and hollows of different stacking aren't told apart. Wavenumbers are with the slab held still, so by the reduced mass the stretch of a bond to one of its atoms is too low, by up to about half where that atom is much the lighter. The layer is held still too, so the stretch of a heavy atom's bond to one of its light atoms can be several times too low. The layer's copies are spectators, and whatever the equation names is added to them. Every structure has that same count, which stay whole on the slab but are arranged anew, and its energy is taken against the layer alone, as its own search arranged it, which needn't be the lowest way. What is added can squeeze the spectators into the rest of a small cell, which can cost more than on a wide face at this coverage. Only a metal atom that is added, bare or in a complex, may bond to spectators, and not if one of its ligands is their like. Any other bond to one counts as another species, and so as another step. Whether such a layer would form, or last at a process's temperature, isn't tested here. Each reactant and product is at its lowest found, in a cell of its own with the whole layer. But AlH3(N(CH3)3)* was sought by landing the free molecule, so a lower form may lie behind a barrier. A path may pass through such a form, and the values still count from the given one.", "the_layer_alone_in_rev-vdW-DF2": {"copies_by_their_bonds": {"O to 2 Al": 5}}, "search": "The learned potential PET-MAD began 18 scans and 40 guesses with the bonds half made, tried tops in 64 further arrangements of the spectators, and refined the lowest. DFT tried 3 of its lowest paths, and a lower one may exist. Moves between sites, of the spectators too, are taken to be faster than the step.", "known_errors": ["Against 15 barriers of small molecules on Ru, Rh, Ir and NiAl, derived from measurements (three are those of functionals that match molecular beams, one of them RPBE), the mean absolute error was 0.41 eV (46% of the mean size) in rev-vdW-DF2, 0.50 (55%) in r²SCAN+rVV10, 0.35 (39%) in optB88-vdW and 0.16 (18%) in RPBE. On average rev-vdW-DF2 put the 7 from the gas 0.56 eV (77%) too low, the 5 splittings on the surface 0.29 eV (31%) too low and the 3 recombinations 0.28 eV (22%) too high. In rev-vdW-DF2, 29 differences between them of over 0.2 eV (0.87 on average) were 58% off, and 86% had the right sign. So rev-vdW-DF2 missed our pass mark (0.2 eV and 25%, with differences under 50% off and 85% right in sign). RPBE met it. Trends between faces are barely tested. No measured case had a halogen, a precursor or a large ligand, or was on Mo or a silicide.", "In all 26 whole reactions that were checked against tabulated enthalpies (of metal halides, carbonyls and RuO₄), all four methods put the way from the gaseous precursor to the film too far uphill, by a mean 1.6 to 1.9 eV a molecule (47% to 57% of the mean size). Their spread doesn't show this error, and how it's shared among the steps is unknown.", "That check is of clean faces. Among spectators only two values were checked, water's binding among O on Ru and CO's barrier to burning among O on Rh (with 0.44 of a layer, against the measured 0.5), and the mean absolute error was 0.18 eV (20% of the mean size) in rev-vdW-DF2, 0.33 (37%) in r²SCAN+rVV10, 0.18 (21%) in optB88-vdW and 0.27 (30%) in RPBE. These are too few for a pass.", "A lower arrangement may exist. A fragment that is no step's reactant has seldom had such a start.", "Of 161 random states and tops on covered faces, a search twice as long from another seed found one lower by over 0.1 eV for 29 (18%), by 1.12 eV at most, and only a higher one for 25. It found one for 1 of the 2 that had none.", "In 14 random cases with no spin in the narrower cells, VASP's r²SCAN+rVV10 gave the saddles' heights over their two ends within 0.008 eV of this program's on average (1.0% of their mean size), and 0.04 eV at worst."], "outcome": "On the lowest proposed path DFT found no saddle, and its start relaxed straight to the products. The top is no stationary point: DFT relaxed it with its reacting coordinates held where PET-MAD's path was highest, and with springs on any other bond within the adsorbate that was about to part.", "entrance": "PET-MAD pressed the molecule through the layer onto the slab and lifted it off in several ways, and DFT relaxed only the highest point of the lowest one or two, with the height of its centre held and springs that keep its bonds from stretching far, which can raise it. A point whose layer then moved by over 0.8 Å is passed over, so the easiest way in may be lower. It lay 6.3 Å from the slab, and at -0.16 eV against the free molecule in rev-vdW-DF2. So no clear barrier over the gas was seen, but the potential may hide one further in.", "in_rev-vdW-DF2": {"apart": {"AlH3(N(CH3)3)*": "Al to 4 Al and 1 Ti; H to 1 Al (×3)", "H*": "H to 1 Al and 2 Ti"}, "along_the_path": {"top": {"eV_against_the_top_on_the_structures_mesh": 0.0, "parting_Al1–H17_Å": 1.89, "bonded": "Al to 2 Al and 2 Ti; H to 1 Al and 1 Ti; H to 1 Al; H to 1 Ti"}, "after": {"eV_against_the_top_on_the_structures_mesh": -0.4, "parting_Al1–H17_Å": 3.38, "bonded": "Al to 2 Al and 2 Ti; H to 1 Al and 1 Ti; H to 1 Al; H to 1 Al and 2 Ti"}}, "at_the_top": {"bonds_to_the_slab_Å": {"Al1–Al(s)": [2.59, 2.67], "Al1–Ti(s)": [2.67, 2.71], "H15–Ti(s)": [1.86], "H15–Al(s)": [1.94], "H16–Al(s)": [1.8], "H17–Ti(s)": [1.88]}, "own_bonds_Å": {"Al1–N6": 2.18, "C2–N6": 1.48, "N6–C7": 1.48, "N6–C11": 1.48, "Al1–H15": 2.0, "Al1–H16": 1.75, "Al1–H17": 1.89}, "bader_charge_e": -1.41, "bader_charges_e": {"Al1": 0.99, "C2": 0.27, "N6": -1.11, "C7": 0.28, "C11": 0.29}, "work_function_eV": {"the_layer_alone": 2.9, "with_it": 2.58}, "wavenumbers_cm-1": "86 107 129 144 164 208 230 271 305 315 326 338 348 416 430 462 484 611 707 791 799 977 979 1026 1075 1080 1152 1201 1221 1224 1273 1330 1358 1384 1385 1414 1420 1427 1432 1446 1450 1459 2905 2914 2922 2989 2993 3027 3068 3078 3101", "to_the_nearest_spectators_Å": ["H16–H(l) 2.01", "H3–H(l) 2.06", "H9–H(l) 2.30"], "structure_Å": "Al1 0.00 0.00 1.11; C2 0.43 -2.19 3.04; H3 -0.52 -2.54 2.62; H4 0.58 -2.62 4.04; H5 1.23 -2.54 2.37; N6 0.46 -0.71 3.12; C7 1.81 -0.31 3.59; H8 2.04 -0.85 4.53; H9 2.56 -0.56 2.83; H10 1.83 0.76 3.78; C11 -0.54 -0.25 4.10; H12 -0.35 -0.72 5.08; H13 -0.48 0.84 4.21; H14 -1.55 -0.51 3.76; H15 -0.47 -1.83 0.46; H16 -1.66 0.08 1.67; H17 -0.35 1.80 0.66; Ti(s) 0.00 -1.26 -1.25; Ti(s) 0.04 1.50 -1.15; Al(s) 2.40 0.13 -0.06; Al(s) -2.34 0.15 0.01; Al(s) -2.16 -2.65 -0.03; H(l) -3.45 0.64 2.39; H(l) -2.23 -2.60 3.77; H(l) 4.75 -1.24 2.68"}}, "notes": ["Where a top lies below the reactants or the products, the barrier is only the rise to the higher of those.", "In RPBE the reactant lies above the free molecule at this structure, so barriers and rates from that state mean little there."], "doubts": ["Some of these results are doubtful; see the notes after them."], "notes_on_the_results": {"doubts": ["On PET-MAD 9 of 56 starts of AlH3(N(CH3)3)* broke up, so it may split where it reaches the slab, as most of those starts put it in a ready hole in the layer. Its state is only the lowest that stayed whole.", "Another path has a saddle in rev-vdW-DF2, at +0.13 eV from this top."]}, "run_times": ["a search for a fragment's layers with the learned potential PET-MAD (216 atoms): 9,014 s on 16 vCPUs (AMD EPYC).", "anneals by molecular dynamics, and relaxations with a learned potential, and not DFT (139 atoms): 135 s on one shared H100.", "relaxations with a learned potential, and not DFT (139 atoms): 2 s on one shared H100.", "rev-vdW-DF2 relaxation of a slab in our DFT code, 5 runs (139 atoms): 194 to 315 s each on 16 vCPUs (AMD EPYC).", "rev-vdW-DF2 single point on a slab in our DFT code, with a search for lower electronic states, 3 runs (139 to 156 atoms): 36 to 886 s each on 16 vCPUs (AMD EPYC, Intel Xeon).", "a search for a fragment's poses with the learned potential PET-MAD (101 atoms): 606 s on 16 vCPUs (AMD EPYC).", "a search for a step's saddles with the learned potential PET-MAD, 2 runs (101 to 156 atoms): 1,276 to 2,175 s each on 16 vCPUs (AMD EPYC, Intel Xeon).", "a search for a fragment's poses among spectators with the learned potential PET-MAD (156 atoms): 2,391 s on 16 vCPUs (Intel Xeon).", "rev-vdW-DF2 search for a saddle and its ends in our DFT code, with the learned potential PET-MAD choosing the steps (156 atoms): 1,863 s on 16 vCPUs (AMD EPYC).", "r²SCAN+rVV10 single point on a slab in our DFT code, with a search for lower electronic states, 2 runs (139 to 156 atoms): 195 to 290 s each on 16 vCPUs (AMD EPYC).", "optB88-vdW single point on a slab in our DFT code, with a search for lower electronic states, 2 runs (139 to 156 atoms): 83 to 89 s each on 16 vCPUs (AMD EPYC).", "RPBE single point on a slab in our DFT code, with a search for lower electronic states, 2 runs (139 to 156 atoms): 52 to 66 s each on 16 vCPUs (AMD EPYC).", "rev-vdW-DF2 force constants of an adsorbate by finite differences in our DFT code, 3 runs (156 atoms): 586 to 1,676 s each on 16 vCPUs (AMD EPYC, Intel Xeon)."]}